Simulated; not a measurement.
{"property": "capture of carriers at a defect's level", "host": "α-quartz SiO₂", "formula": "SiO2", "space_group": "P3_221", "defect": "an interstitial Si", "symbol": "Si_i", "level": "(+4/+3)", "method": "Every value is calculated by DFT, and not measured, in our plane-wave PAW DFT code. Each is under its method's name: the screened hybrid HSE06; DD-r²SCAN, which is r²SCAN with a share of 1/ε∞ = 0.417 of unscreened exact exchange; the middle-range hybrid HISS; or plain r²SCAN, whose gap is too narrow. The cell has 144 sites, on r²SCAN's lattice, with one mean-value k-point and smooth cutoffs centred on 510 eV (HSE06 and HISS) and 540 eV (DD-r²SCAN and r²SCAN). Each charge's start came from a search of many sites, shapes and spins in r²SCAN and HSE06. HSE06 relaxed those starts. To find two states that a downhill path joins, one charge's structure is then given the other charge and relaxed. Each method relaxed both states at those spins, and followed each along the line through the minima, with closed shells kept unpolarised. Lower electronic states were searched for at both minima's structures, and not at the other points. The points take a looser SCF tolerance than the default, which moved a test's energy by under 0.2 meV. Where the carrier leaves its orbital on the defect, the difference of the two curves is extended as a straight line. Levels have Kumagai and Oba's correction (Phys. Rev. B 89, 195205), and count from that method's own band edges. The ions beyond the cell are added, as a second vibration that a point charge displaces, to the relaxation energies, Huang–Rhys factors, light, barriers and cross-sections. Cross-sections follow Alkauskas, Yan and Van de Walle (Phys. Rev. B 90, 075202), on each method's anharmonic curves. All take HSE06's electron–phonon coupling with the bands within 26 meV of the edge, uncorrected for the cell's charge, and a point charge's Sommerfeld factor at HSE06's harmonic mean mass. That analysis is by our own code. There is no spin–orbit coupling, dispersion term, vibrational entropy or narrowing of the gap by vibrations.", "lab_check": {"result": "This kind missed most of the marks that were set before it was compared with measurements. Only its levels passed. The figures are HSE06's, mostly for Si, Ge and GaN, and no gate oxide or silicon nitride was checked.", "levels": "Passed in HSE06 and DD-r²SCAN, and missed in the other two. 55 of 57 were found, and missed by 0.13 eV on average (10% of the gap), and by up to 0.67. DD-r²SCAN's missed by 0.13, HISS's by 0.18 and r²SCAN's by 0.28. Differences within a host missed by 0.14 eV, which is 90% of their mean size, though those over 0.2 eV had the right sign in 93% of pairs. The only three in oxides (Ga₂O₃ and ZnO) were all about 0.4 eV too shallow (34 to 71% of their depth). HSE06's gaps of GaN and AlN are 8% too narrow, and the other hybrids' 5 to 16% too wide. Oxides' gaps may be further off.", "relaxation_energies": "Missed. 20 were too large by 0.17 eV on average (53% of the measured mean), as an offset and not a factor, and the other hybrids' were larger still. In GaN about 0.07 eV of that comes from how the measured ones are defined. Changes within a host were good to 28%, and those over 0.1 eV had the right sign in 96% of pairs. Ten phonon energies were 37% too low, largely as they leave out the ions beyond the cell.", "light": "Missed. All 16 energies were too low, by 0.45 eV on average (17%; DD-r²SCAN's missed by 12% and HISS's by 11%) and by up to 1.3 in ZnO, though changes over 0.2 eV within a host all had the right sign. Ten widths in GaN were within 11% on average, but their order was unreliable.", "cross_sections": "Missed badly. 30 of 44 got a value. The 16 that release under three times their relaxation energy were off by a median factor of 10, and by up to 10⁵. The other 14 were off by a median factor of about 6,000, and by up to 10¹⁰ or more, nearly all too low, as were all 7 at attractive centres.", "barriers": "Missed. The cross-sections' own had a value for only 11, which missed by 0.02 eV on average, or as much as their size. Of the 16 classical barriers on the curves, 8 were under 0.1 eV, and the rest were 0.12 to 2.3 eV. So a high barrier or a small cross-section here doesn't show that the real capture is slow."}, "known_error": "A random sample, of 69 levels of 25 defects, was repeated in HSE06 in a cell about twice as large, at one k-point. In gaps over 2 eV the levels moved by 0.3% of the gap on average, the relaxation energies by 1.5% of their mean and the barriers by 5% of theirs. In narrower gaps those were 1.3%, 7% and 27%, the last mostly in a few cases. Cross-sections typically moved under twofold, but at worst by over 10⁵ (in Ge). By the later, fuller set of those repeats, about one in nine distances between the minima, and one in seven Huang–Rhys factors, moved by 10% or more. Searching 26 crossings in all coordinates changed their barriers by about 20% of their mean, and lowered 5 by over 0.1 eV. In a small cell, VASP's HSE06 repeated 172 sums of the two relaxation energies to 0.3% of their mean in the wider gaps, and to 0.5% in the narrower. In one more it ended in another electronic state, and was 55% higher. A barrier that rests on an extended curve is rough. Searching 47 defects again, with three times the random moves, found a state that was over 0.1 eV lower at 5 of their 154 stable charges (3%), all in oxides.", "definitions": "Q is the mass-weighted distance along the straight line from the higher charge's minimum (x = 0) to the lower's (x = 1). A charge's relaxation energy is its energy at the other's structure above its own minimum. Its phonon energy is from the cell's curvature along Q about that minimum, and its Huang–Rhys factor counts the phonons in its relaxation. A barrier on the curves is the least classical energy at which the two states meet, with the carrier at its band's edge. Tunnelling or a crossing off the line can make a real activation energy far lower, and a repulsive centre's field adds to it. Marcus's is (released − λ)²/4λ, for the mean relaxation energy λ, where the two are within twofold. A capture is inverted if it releases more than the final charge's relaxation energy. Light's energies are vertical ones, between the level and that band's edge. They're given where they lie in the gap and both charges keep the carrier on the defect, and don't show that it glows. A width is at half height, for a Gaussian. It takes one vibration along the line for all those in the cell, and so is narrower than they would give wherever soft and stiff ones both take part. A cross-section is for direct capture by many phonons alone, into one final structure, and is the coefficient over √(3kT/m), with the density-of-states mass. It leaves out capture through excited or hydrogen-like states, other vibrations, Auger capture and light, so a real one can be far larger. The carrier is taken to be in its band, though many oxides trap holes by themselves. A host's atom between the sites, with an empty site beside it, has sometimes just swung aside by about 1 Å, with its bonds whole. A small v is a vacancy.", "notes_with_values_in_HSE06_unless_they_name_another_method": ["Some of these results are doubtful; see the notes after them."], "band_gap_eV": {"HSE06": 7.82, "DD-r²SCAN": 10.58, "HISS": 8.97, "r²SCAN": 6.61}, "level_above_valence_band_eV": {"HSE06": 1.36, "DD-r²SCAN": 3.03, "HISS": 2.19, "r²SCAN": 0.47}, "distance_between_the_minima_u½Å": {"HSE06": 8.53, "DD-r²SCAN": 9.6, "HISS": 9.23, "r²SCAN": 8.39}, "longest_move_of_an_atom_Å": {"HSE06": 0.69, "DD-r²SCAN": 0.74, "HISS": 0.71, "r²SCAN": 0.69}, "part_of_each_relaxation_energy_from_ions_beyond_the_cell_eV": 0.33, "states": [{"charge": 4, "net_spin_μB": 0, "structure_in_HSE06": "One Si lies between the sites, with 4 O at 1.55 to 1.90 Å. One Si lies between the sites, with 4 O at 1.56 to 1.72 Å and 1 Si at 2.60 Å. A 4-fold site of Si is empty, 1.32 Å from the Si and 2.29 Å from the Si. Those two atoms are 3.18 Å apart.", "relaxation_energy_eV": {"HSE06": 3.04, "DD-r²SCAN": 3.46, "HISS": 3.38, "r²SCAN": 2.8}, "phonon_energy_meV": {"HSE06": 32, "DD-r²SCAN": 32, "HISS": 32, "r²SCAN": 32}, "Huang_Rhys_factor": {"HSE06": 89.0, "DD-r²SCAN": 100.0, "HISS": 99.0, "r²SCAN": 80.0}}, {"charge": 3, "net_spin_μB": 1, "structure_in_HSE06": "One Si lies between the sites, with 4 O at 1.58 to 1.79 Å. One Si lies between the sites, with 3 O at 1.58 to 1.78 Å and 1 Si at 2.60 Å. A 4-fold site of Si is empty, 1.47 Å from the Si and 2.56 Å from the Si. Those two atoms are 3.65 Å apart.", "relaxation_energy_eV": {"HSE06": 2.6, "DD-r²SCAN": 3.12, "HISS": 3.0, "r²SCAN": 2.51}, "phonon_energy_meV": {"HSE06": 19, "DD-r²SCAN": 18, "HISS": 19, "r²SCAN": 19}, "Huang_Rhys_factor": {"HSE06": 120.0, "DD-r²SCAN": 150.0, "HISS": 150.0, "r²SCAN": 120.0}}], "electron_capture": {"reaction": "Si_i(+4) + e⁻ → Si_i(+3)", "centre": "attractive", "energy_released_eV": {"HSE06": 6.46, "DD-r²SCAN": 7.55, "HISS": 6.78, "r²SCAN": 6.14}, "barrier_on_the_curves_eV": {"HSE06": "not found, as the level stops moving", "DD-r²SCAN": "not found, as the level stops moving", "HISS": "not found, as the level stops moving", "r²SCAN": "not found, as the level stops moving"}, "Marcus's_barrier_eV": {"HSE06": 1.17, "DD-r²SCAN": 1.38, "HISS": 1.01, "r²SCAN": 1.14}, "emitted_light_eV": {"HSE06": 3.86, "DD-r²SCAN": 4.43, "HISS": 3.78, "r²SCAN": 3.63}, "its_width_at_0_K_eV": {"HSE06": 0.51, "DD-r²SCAN": 0.51, "HISS": 0.51, "r²SCAN": 0.51}, "no_cross_section": "The curves give none."}, "hole_capture": {"reaction": "Si_i(+3) + h⁺ → Si_i(+4)", "centre": "repulsive", "energy_released_eV": {"HSE06": 1.36, "DD-r²SCAN": 3.03, "HISS": 2.19, "r²SCAN": 0.47}, "barrier_on_the_curves_eV": {"DD-r²SCAN": 0.03}, "Marcus's_barrier_eV": {"HSE06": 0.19, "DD-r²SCAN": 0.01, "HISS": 0.08, "r²SCAN": 0.45}, "absorbed_light_that_frees_the_carrier_eV": {"HSE06": 3.96, "DD-r²SCAN": 6.15, "HISS": 5.2, "r²SCAN": 2.98}, "no_cross_section": "No usable electron–phonon coupling was obtained."}, "agreement_between_methods": {"the_level_lies": {"in the gap's lower half": "HSE06, DD-r²SCAN, HISS and r²SCAN"}, "the_electron's_capture_is": {"inverted": "HSE06, DD-r²SCAN, HISS and r²SCAN"}, "the_hole's_capture_is": {"not inverted": "HSE06, DD-r²SCAN, HISS and r²SCAN"}, "range_of_λ_among_the_hybrids_as_percent_of_its_mean": 15}, "atoms_in_HSE06": {"orbital_that_takes_the_carrier": "By Löwdin's projections at x = 0.5 and one k-point, which can make like atoms differ, it has 57% on Si2 (mostly s), 13% on O4 (mostly p) and 6% on O5 (mostly p), and 1% on the half of the atoms that is furthest from the defect.", "bonds_and_near_distances_that_change_most_Å_from_+4_to_+3": ["O4–Si2 1.700 → 2.546", "Si1–O4 1.903 → 1.620", "Si3–O4 1.777 → 1.649", "Si4–O7 1.863 → 1.765", "O6–Si2 1.718 → 1.782", "O5–Si5 1.836 → 1.775"], "columns": "atom | place at x = 0, in Å from the defect's middle | move to x = 1, in Å | moments at x = 0 and 1, in μB | Bader charges likewise", "nearest_atoms": ["Si1 | -1.25 0.41 -0.57 | -0.20 -0.01 -0.06 | 0.00 0.01 | 3.31 3.33", "Si2 | 1.77 -0.17 0.25 | 0.26 0.02 0.03 | 0.00 0.57 | 3.30 2.51", "O1 | -1.50 1.09 0.80 | -0.22 -0.04 -0.02 | 0.00 0.00 | -1.66 -1.67", "O2 | -1.39 -1.12 -0.74 | -0.42 -0.01 0.07 | 0.00 0.00 | -1.65 -1.66", "O3 | 0.92 -0.87 1.35 | 0.17 0.01 -0.02 | 0.00 0.05 | -1.64 -1.65", "O4 | 0.63 0.60 -0.75 | -0.57 0.00 -0.39 | 0.00 0.09 | -1.68 -1.66", "O5 | 3.04 0.81 0.88 | 0.34 -0.09 0.16 | 0.00 0.07 | -1.68 -1.70", "O6 | 3.05 -1.04 -0.48 | 0.31 -0.14 0.18 | 0.00 0.06 | -1.68 -1.69", "O7 | -2.16 1.31 -1.77 | -0.20 0.07 -0.06 | 0.00 0.00 | -1.68 -1.70", "Si3 | 1.13 2.05 -1.65 | -0.26 -0.12 -0.05 | 0.00 0.04 | 3.33 3.34", "Si4 | -3.91 1.74 -1.30 | -0.10 0.04 -0.06 | 0.00 0.00 | 3.33 3.33", "O8 | 0.03 2.13 -2.78 | -0.16 0.38 -0.03 | 0.00 0.00 | -1.66 -1.66", "Si5 | 3.23 2.09 2.17 | 0.14 -0.02 0.01 | 0.00 0.01 | 3.33 3.34"]}, "curves_in_HSE06": {"columns": "x | Q in u½Å | the cell's energy in eV above its own minimum, of Si_i(+4) | of Si_i(+3). Brackets mark a point that the curve leaves out, as one charge's electrons are changing their state there or before it, and a dash one that wasn't obtained.", "points": ["-0.43 | -3.64 | 2.650 | (5.064)", "-0.34 | -2.86 | 1.444 | 3.928", "-0.24 | -2.03 | 0.634 | 3.155", "-0.15 | -1.32 | 0.239 | 2.741", "0.00 | 0.00 | 0.000 | 2.266", "0.17 | 1.42 | 0.181 | 1.795", "0.33 | 2.84 | 0.591 | 1.244", "0.50 | 4.26 | 1.097 | 0.727", "0.67 | 5.68 | 1.632 | 0.331", "0.83 | 7.10 | 2.169 | 0.084", "1.00 | 8.53 | 2.707 | 0.000", "1.22 | 10.37 | 3.434 | 0.150", "1.43 | 12.20 | (4.238) | 0.614", "1.64 | 14.00 | (5.217) | 1.413", "1.86 | 15.84 | (6.508) | 2.610"]}, "host_crystal": {"primitive_cell_Å": ["4.9192 0.0000 0.0000", "-2.4596 4.2602 0.0000", "0.0000 0.0000 5.4160"], "supercell_matrix": [[-2, 1, 0], [-2, -3, 0], [2, 1, 2]], "nearest_image_Å": 13, "means_over_directions_in_r²SCAN": {"optical_permittivity": 2.4, "static_permittivity": 4.5, "mean_longitudinal_optical_phonon_meV": 124}, "masses_of_one_band_and_valley_in_HSE06": {"electron": {"density_of_states": 0.49, "harmonic_mean": 0.49}, "hole": {"density_of_states": 4.2, "harmonic_mean": 3.0}}}, "notes_on_the_results": {"notes_with_values_in_HSE06_unless_they_name_another_method": ["This Si_i(+4) lies 1.42 eV above the lowest that was found at that charge, and so is metastable. The level between the two charges' lowest states is at 2.79 eV from the valence band's edge.", "At the other charge's structure Si_i(+4) has a lower electronic state than the one whose values are given: by 0.07 eV in r²SCAN (net spin 0 μB).", "Si_i(+3) is never the lowest charge (a negative U), by at least 0.63 eV: +4 and +2 are equal at 2.16 eV from the valence band's edge.", "In HSE06, DD-r²SCAN, HISS and r²SCAN the charge correction of Si_i(+4) is large or fits poorly, so the level is less sure.", "In HSE06, DD-r²SCAN, HISS and r²SCAN the charge correction of Si_i(+3) is large or fits poorly, so the level is less sure.", "In HSE06, DD-r²SCAN, HISS and r²SCAN the level stops moving along the line before it reaches the conduction band. An excited state, which an extended curve may follow, or other motions could still take it there, so this doesn't show that electrons are captured slowly.", "In HSE06, DD-r²SCAN, HISS and r²SCAN the carrier moves to other atoms on the way to the conduction band, and the curves follow it. Its first orbital might still reach the band.", "In HSE06, DD-r²SCAN, HISS and r²SCAN an atom moves by over 0.6 Å, so one straight vibration describes the change only roughly.", "A level that involves a strongly relaxed state can depend on the cell. "]}, "run_times": ["HSE06 relaxation and search for lower electronic states in our DFT code, 4 runs (145 atoms): 14 to 22 s each on one H200.", "HSE06 in our DFT code: both charges' relaxations, the points of both curves, and the searches for lower electronic states (145 atoms): 111 s on one H200.", "HSE06 relaxation of the perfect supercell, and band edges in the primitive cell, in our DFT code (144 atoms): 15 s on one H200.", "HSE06 electron–phonon couplings with the band edges in our DFT code (145 atoms): 92 s on one H200.", "DD-r²SCAN in our DFT code: both charges' relaxations, the points of both curves, and the searches for lower electronic states (145 atoms): 167 s on one H200.", "DD-r²SCAN relaxation of the perfect supercell, and band edges in the primitive cell, in our DFT code (144 atoms): 14 s on one H200.", "HISS in our DFT code: both charges' relaxations, the points of both curves, and the searches for lower electronic states (145 atoms): 155 s on one H200.", "HISS relaxation of the perfect supercell, and band edges in the primitive cell, in our DFT code (144 atoms): 24 s on one H200.", "r²SCAN in our DFT code: both charges' relaxations, the points of both curves, and the searches for lower electronic states (145 atoms): 1,291 s on 32 vCPUs (Intel Xeon).", "r²SCAN relaxation of the perfect supercell, and band edges in the primitive cell, in our DFT code (144 atoms): 10 s on 32 vCPUs (AMD EPYC)."]}